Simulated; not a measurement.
{"formula": "CeAuSi", "space_group": "P-6m2", "property": "band gap", "method": {"name": "HSE06, without phonons or spin–orbit coupling", "program": "dft", "known_error": "In our tests HSE06 closed several narrow gaps, of up to 0.3 eV, and an optical one of 0.75 eV. A zero can also be false where the real crystal has a lower symmetry."}, "notes": ["The remaining notes are on the crystal's structure and ground state.", "r²SCAN leaves the 4f electron of trivalent Ce at the Fermi level, which can make an insulator a metal. A partly filled 4f shell has several states in r²SCAN, and a calculation can end in one that is up to 0.1 eV per atom above the lowest.", "r²SCAN can give a metal moments that are too large, or that the real one lacks, and can choose the wrong order."], "caution": "Some of these results are doubtful; see the notes after them.", "values": {"band_gap_eV": 0.0}, "structure": {"cell": {"a": 4.305, "c": 4.234}, "sites": [["Ce", "1a", 0, 0, 0], ["Au", "1d", "1/3", "2/3", 0.5], ["Si", "1f", "2/3", "1/3", 0.5]], "relaxed_in": "r²SCAN", "starting_structure": "a calculated one from the Open Quantum Materials Database"}, "ground_state": {"method": "r²SCAN", "program": "dft", "energy_above_hull_meV_per_atom": 16, "band_gap_eV": 0.0, "band_gap_with_spin_orbit_eV": 0.0, "magnetic_order": "ferromagnetic", "kind_of_order_is_decided_in_this_method": false}, "notes_on_the_results": {"notes": ["Neither spin has a gap at the Fermi level in HSE06.", "HSE06's state is the lower of two that were found with the d or f orbitals filled differently, by 2 meV per atom.", "The remaining notes are on the crystal's structure and ground state.", "The crystal lies 16 meV per atom above another structure of this formula, one built by analogy with a form of YAuSi, in space group P6_3/mmc.", "Spin–orbit coupling takes the ground state's density of states at the Fermi level from 0.67 to 0.00 per eV per atom. So large a change may come from a sharp peak, and is then unreliable."]}, "run_times": {"this_property": ["HSE06 single point with band energies (12 atoms, 72 k-points, bands at 8 k-points, spin-polarised): 37 min on 16 vCPUs (Intel Xeon).", "HSE06 single point with band energies (12 atoms, 72 k-points, bands at 8 k-points, spin-polarised): 11 min on 32 vCPUs (Intel Xeon).", "PBEsol+U single point, 2 runs (12 atoms, 8 k-points, spin-polarised): 89 s to 4.1 min each on 4 vCPUs (Intel Xeon).", "PBEsol+U search for the lowest filling of the orbitals (12 atoms, 8 k-points, spin-polarised, light settings): 4.0 min on 4 vCPUs (Intel Xeon).", "Together these used 17 vCPU-hours."]}}